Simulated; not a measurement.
{"formula": "Ca2Au2Bi", "space_group": "Cmmm", "property": "relaxed structure and formation energy", "method": {"name": "r²SCAN+rVV10", "program": "our DFT code", "known_error": "On compounds with a large volume per atom in our tests, it missed measured formation enthalpies by 0.06 eV per atom and volumes by 1.7% on average. Its competing phases and elements may have used one too. Put on one zero, their energies agreed within 0.13 meV per atom in nine of ten, but about one magnetic run in fifty ended in another state."}, "notes": ["A learned potential took the relaxation's first steps, and DFT finished it. No distortion of lower symmetry was looked for, except any that an order of spins or orbitals brings, so the crystal may be unstable against one.", "The values with spin–orbit coupling rest on a further run, with no atom moved. All the others leave it out. In our tests on six compounds, our DFT code and VASP differed by 0.01 eV per atom on average in the coupling's effect on the formation energy.", "The hull is built from a list of measured and predicted phases of these elements, in the same method. Most of those were relaxed by a learned potential and then loosely by DFT, which in a few left the potential's cell as it was.", "In our tests the cohesive energies of 22 transition metals missed by 0.4 eV per atom on average, and a compound carries its elements' errors in proportion.", "Without spin–orbit coupling, which lowers free atoms of Tl, Pb, Bi and Po, the cohesive energy is too high.", "The states at the Fermi level are averaged over about 0.1 eV.", "The formation energy is relative to fcc Ca, fcc Au and rhombohedral Bi.", "Our list of phases has no other structure of this formula, so none was compared."], "values": {"formation_energy_eV_per_atom": -0.84, "energy_above_hull_meV_per_atom": 0, "cohesive_energy_eV_per_atom": 3.76, "band_gap_eV": 0.0, "states_at_fermi_level_per_eV_per_atom": 0.24, "unenhanced_sommerfeld_coefficient_mJ_per_K2_per_mol_of_atoms": 0.57, "density_g_per_cm3": 9.14, "volume_Å3_per_atom": 24.82, "magnetic_order": "none", "formation_energy_with_spin_orbit_eV_per_atom": -0.827, "band_gap_with_spin_orbit_eV": 0.0, "states_at_fermi_level_with_spin_orbit_per_eV_per_atom": 0.25, "dimensions_of_bonding": 3, "is_polar": false, "nearest_neighbours_Å": {"Au–Au": 2.75, "Au–Bi": 3.0, "Ca–Au": 3.11}, "neighbours": {"Ca": "6 Au at 3.11 Å, 4 Bi at 3.51 Å and 3 Ca (2 at 3.59 and 1 at 3.90 Å)", "Au": "2 Au at 2.75 Å, 1 Bi at 3.00 Å and 6 Ca at 3.11 Å", "Bi": "2 Au at 3.00 Å (180° apart), 8 Ca at 3.51 Å and 2 Bi at 3.59 Å [cuboctahedron]"}, "lowest_mixture_of_other_formulas": [{"formula": "CaAu2", "space_group": "Imma", "share_of_atoms": 0.4, "formation_energy_eV_per_atom": -0.723, "structure_is_from": "the Materials Project"}, {"formula": "Ca5AuBi3", "space_group": "Cmc2_1", "share_of_atoms": 0.3, "formation_energy_eV_per_atom": -1.041, "structure_is_from": "our own calculations"}, {"formula": "CaAuBi", "space_group": "F-43m", "share_of_atoms": 0.3, "formation_energy_eV_per_atom": -0.794, "structure_is_from": "the Materials Project"}], "energy_above_that_mixture_meV_per_atom": 0}, "structure": {"cell": {"a": 4.617, "b": 14.968, "c": 3.591}, "sites": [["Ca", "4i", 0, 0.1301, 0], ["Au", "4j", 0, 0.2998, 0.5], ["Bi", "2c", 0.5, 0, 0.5]], "relaxed_in": "r²SCAN+rVV10", "before_relaxation": {"source": "a calculated one from the Open Quantum Materials Database", "space_group": "Cmmm", "cell": {"a": 4.658, "b": 15.149, "c": 3.678}, "sites": [["Ca", "4i", 0, 0.1305, 0], ["Au", "4j", 0, 0.3007, 0.5], ["Bi", "2c", 0.5, 0, 0.5]]}}, "notes_on_the_results": {"notes": ["The relaxed crystal is itself among the listed phases, one from OQMD.", "No lower state came from starting with parallel spins."]}, "run_times": {"relaxation_and_ground_state": ["The learned potential PET-MAD, first guess at the structure, which DFT may not use (5 atoms): 9 s on 4 vCPUs (Intel Xeon).", "Our DFT code, r²SCAN+rVV10 single point, 5 runs (5 atoms): from 9 s (280 k-points, light settings) to 19 s (756 k-points) on 4 vCPUs (AMD EPYC), summing to 64 s.", "Our DFT code, r²SCAN+rVV10 relaxation, 2 runs (5 atoms): 8 s (320 k-points, 5 steps) and 16 s (756 k-points, 6 steps) on 16 vCPUs (AMD EPYC).", "Our DFT code, r²SCAN+rVV10 single point with band energies (5 atoms, 384 k-points, bands at 302 k-points): 10 s on 16 vCPUs (AMD EPYC).", "Our DFT code, r²SCAN+rVV10 single point with density of states (5 atoms, 160 k-points, 1,280-point k-mesh for the density of states): 21 s on 4 vCPUs (AMD EPYC).", "Our DFT code, r²SCAN+rVV10+SOC single point with density of states (5 atoms, 160 k-points, 1,280-point k-mesh for the density of states): 25 s on 16 vCPUs (AMD EPYC).", "Together these used 22 vCPU-minutes."]}}